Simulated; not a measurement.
{"formula": "YAgTeS", "space_group": "R-3m", "property": "large polarons", "method": {"name": "r²SCAN+rVV10, by Fröhlich's model and Feynman's solution of it, from the band masses, the Born charges and the vibrations at Γ, with the response to a field in r²SCAN", "program": "dft", "known_error": "In our tests on six simple semiconductors and halides, the electrons' coupling lay within 20% of the value that follows from measurements in five (listed by Devreese, arXiv:cond-mat/0004497) and was half of it in CuCl (whose measured phonon we took from memory), and holes, edges of d or f bands and compounds of Pb, Bi or Po weren't tested."}, "notes": ["Spin–orbit coupling is left out. Where an edge is made of the levels of Te, other than s levels, it can change that carrier's mass severalfold, and the other values change with the mass.", "Masses are in electron masses, at the polar phonons' energy from each band edge, and α is the Fröhlich coupling. The model leaves out short-range forces, which can trap a carrier whatever its α.", "Here k is in the reciprocal vectors of the cell that is given.", "The remaining notes are on the crystal's structure and ground state.", "r²SCAN+rVV10 puts Cu's and Ag's filled d levels too high, so such a compound's gap is typically 0.6 to 1.1 eV too narrow, and can close.", "With spin–orbit coupling a gap in r²SCAN+rVV10 is usually too narrow, so it needn't be nearer the real one than the gap without."], "structure": {"cell": {"a": 4.49, "c": 34.896}, "sites": [["Ag", "6c", 0, 0, 0.1886], ["Y", "6c", 0, 0, 0.3836], ["Te", "6c", 0, 0, 0.1076], ["S", "6c", 0, 0, 0.3039]], "relaxed_in": "r²SCAN+rVV10", "starting_structure": "a calculated one from the Alexandria database"}, "values": {"electron_frohlich_coupling": 1.13, "electron_polaron_binding_meV": 28, "electron_polaron_mass_m_e": 0.71, "hole_frohlich_coupling": 1.56, "hole_polaron_binding_meV": 39, "hole_polaron_mass_m_e": 1.4, "mean_longitudinal_polar_phonon_meV": 25}, "ground_state": {"method": "r²SCAN+rVV10", "program": "dft", "energy_above_hull_meV_per_atom": 28, "magnetic_order": "none"}, "notes_on_the_results": {"notes": ["ε∞ is 8.22 and ε₀ is 16.5, and 1/ε∞ − 1/ε₀, as a mean over directions, is 0.0610. The longitudinal polar modes that screen most lie between 12 and 38 meV. One mean stands for them only roughly.", "Electrons, at a point near k = (0.28, 0.28, 0): the conductivity mass is 0.58, and α uses ⟨√m⟩² = 0.58. Summed over the polar modes, α is 1.13, and with a mean phonon of 25 meV the length √(ħ/2mω) is 16.3 Å. The polaron is bound by 28.2 meV, and its mass is 0.71.", "Holes, at a point near k = (0, 0.03, 0.68): the conductivity mass is 0.98, and α uses ⟨√m⟩² = 1.1. Summed over the polar modes, α is 1.56, and with a mean phonon of 25 meV the length √(ħ/2mω) is 11.6 Å. The polaron is bound by 39.4 meV, and its mass is 1.4. With the band's anisotropy, the coupling is taken to add to the polaron's mass as α = 1.97 would in a round band. By direction and band, the masses run from about 0.44 to 2.7 or more, so one mass stands for them only roughly."]}, "run_times": {"this_property": ["r²SCAN+rVV10 finite-difference Γ-point phonons with their ground state (8 atoms, 100 k-points): 21 s on 16 vCPUs (AMD EPYC).", "r²SCAN DFPT permittivity and Born charges with their ground state (8 atoms, 100 k-points, further k-points of its own for the field's response): 24 s on 16 vCPUs (AMD EPYC).", "r²SCAN+rVV10 single point with band energies, 2 runs (8 atoms, 50 k-points, bands at 197 k-points): 11 s each on 16 vCPUs (AMD EPYC).", "r²SCAN+rVV10 single point with band energies, 2 runs (8 atoms, 50 k-points, bands at 1 k-point): 6 to 7 s each on 4 vCPUs (AMD EPYC).", "Together these used 19 vCPU-minutes."]}}